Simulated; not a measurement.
{"formula": "LaC2", "space_group": "I4/mmm", "property": "relaxed structure and ground state", "method": {"name": "MS2", "program": "VASP 6.6.1", "in_general": "The crystal is relaxed with density functional theory in VASP, a plane-wave PAW code, using MS2, a meta-GGA functional, with spin. DFT starts from a learned potential's guess (PET-MAD or PET-OMat) where that lies near the starting structure, and from the starting structure too where the guess goes far. A few collinear magnetic orders are tried wherever a moment survives, and the relaxation keeps the starting symmetry unless such an order lowers it. All this is at 0 K, for perfectly ordered crystals, without zero-point energy, spin–orbit coupling, a Hubbard U or long-range dispersion forces. VASP gives the energies, forces and stresses, and our own optimiser moves the atoms and the cell, with the stress corrected for the finite cutoff. In our tests, runs on one structure settled in states up to 0.17 eV per atom apart, and volumes were up to 8% too small."}, "structure": {"cell": {"a": 3.926, "c": 6.549}, "sites": [["La", "2a", 0, 0, 0], ["C", "4e", 0, 0, 0.4018]], "relaxed_in": "MS2", "starting_structure": "a measured one from the Crystallography Open Database", "before_relaxation": {"space_group": "I4/mmm", "cell": {"a": 3.934, "c": 6.572}, "sites": [["La", "2a", 0, 0, 0], ["C", "4e", 0, 0, 0.403]]}}, "values": {"volume_Å3_per_atom": 16.82, "density_g_per_cm3": 5.36, "formation_energy_eV_per_atom": -0.2, "band_gap_eV": 0.0, "magnetic_order": "none"}, "measured": ["Measured at an unlisted temperature: a = 3.934 Å and c = 6.572 Å (Atoji et al., Journal of the American Chemical Society 80, 1804, 1958; COD 4124622). The relaxed volume is 0.8% smaller. In the measured cell, the relaxed fractional coordinates put every atom within 0.01 Å of its measured place."], "notes_on_the_results": {"notes": ["Relaxed LaC₂: space group I4/mmm, 3 atoms in the primitive cell, 16.82 Å³ per atom, 5.36 g/cm³", "Neighbours: La has 10 C (2 at 2.63 and 8 at 2.85 Å) and 4 La at 3.93 Å. C has 1 C at 1.29 Å and 5 La (1 at 2.63 and 4 at 2.85 Å).", "Formation energy: −0.200 eV per atom, from double hcp La (space group P6_3/mmc) and graphite (space group P6_3/mmc).", "Magnetism: no moments. No lower state came from starting with parallel spins.", "Band gap (MS2): none, so it is a metal. The density of states at the Fermi level, averaged over about 0.1 eV, is 0.34 per eV per atom."]}, "run_times": {"this_calculation": ["VASP, MS2 single point, 3 runs (3 atoms, light settings): from 22 s (432 k-points) to 47 s (432 k-points, spin-polarised) on 4 vCPUs, summing to 1.9 min.", "The learned potential PET-OMat, finite-difference Hessian to precondition DFT's relaxation, 2 runs (3 atoms): 11 to 12 s each on 4 vCPUs.", "VASP, MS2 relaxation (3 atoms, 432 k-points, 4 steps): 2.3 min on 4 vCPUs (AMD EPYC).", "VASP, MS2 relaxation (3 atoms, 2,304 k-points, 3 steps): 1.8 min on 16 vCPUs (AMD EPYC).", "VASP, MS2 single point with band energies (3 atoms, 800 k-points, bands at 187 k-points): 2.2 min on 4 vCPUs (Intel Xeon).", "Together these used 56 vCPU-minutes."]}}